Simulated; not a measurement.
{"formula": "K2TlInTe4", "space_group": "I-42m", "property": "relaxed structure and formation energy", "method": {"name": "r²SCAN+rVV10", "program": "dft"}, "notes": ["A learned potential took the relaxation's first steps, and DFT finished it. No distortion of lower symmetry was looked for, except any that an order of spins or orbitals brings, so the crystal may be unstable against one.", "The values with spin–orbit coupling rest on a further run, with no atom moved. All the others leave it out.", "The hull is built from a list of measured and predicted phases of these elements, in the same method. Most of those were relaxed by a learned potential and then loosely by DFT, which in a few left the potential's cell as it was.", "Without spin–orbit coupling, which lowers free atoms of Tl, Pb, Bi and Po, the cohesive energy is too high.", "The formation energy is relative to bcc K, hcp Tl, fcc In and trigonal Te.", "Our list of phases has no other structure of this formula, so none was compared.", "Without spin–orbit coupling, a narrow gap in r²SCAN+rVV10 of a compound of Sb, Te, Hg or Tl can be too wide as well as too narrow."], "caution": "Some of these results are doubtful; see the notes after them.", "structure": {"cell": {"a": 8.598, "c": 7.382}, "sites": [["K", "4c", 0, 0.5, 0], ["Tl", "2a", 0, 0, 0], ["In", "2b", 0, 0, 0.5], ["Te", "8i", 0.1799, 0.1799, 0.2569]], "relaxed_in": "r²SCAN+rVV10", "before_relaxation": {"source": "a calculated one from the Alexandria database", "space_group": "I-42m", "cell": {"a": 8.785, "c": 7.497}, "sites": [["K", "4c", 0, 0.5, 0], ["Tl", "2a", 0, 0, 0], ["In", "2b", 0, 0, 0.5], ["Te", "8i", 0.1778, 0.1778, 0.2574]]}}, "values": {"formation_energy_eV_per_atom": -0.769, "energy_above_hull_meV_per_atom": 4, "cohesive_energy_eV_per_atom": 2.88, "band_gap_eV": 0.64, "gap_is_direct": false, "least_direct_gap_eV": 0.9, "density_g_per_cm3": 5.52, "volume_Å3_per_atom": 34.11, "magnetic_order": "none", "formation_energy_with_spin_orbit_eV_per_atom": -0.767, "band_gap_with_spin_orbit_eV": 0.55, "least_direct_gap_with_spin_orbit_eV": 0.91, "dimensions_of_bonding": 3, "is_polar": false, "nearest_neighbours_Å": {"In–Te": 2.83, "Tl–Te": 2.89, "K–Te": 3.63}, "neighbours": {"K": "8 Te (4 at 3.63 and 4 at 3.68 Å) and 2 K at 3.69 Å", "Tl": "4 Te at 2.89 Å [TlTe₄ tetrahedron, angles 98 to 115°]", "In": "4 Te at 2.83 Å [InTe₄ tetrahedron, angles 101 to 114°]", "Te": "1 In at 2.83 Å, 1 Tl at 2.89 Å (In–Te–Tl 80°) and 4 K (2 at 3.63 and 2 at 3.68 Å)"}, "shortest_distances_of_other_pairs_Å": {"Tl–In": 3.69}, "lowest_mixture_of_other_formulas": [{"formula": "KInTe2", "space_group": "I4/mcm", "share_of_atoms": 0.475, "formation_energy_eV_per_atom": -0.881, "structure_is_from": "the Materials Project"}, {"formula": "K2Te3", "space_group": "Pnma", "share_of_atoms": 0.281, "formation_energy_eV_per_atom": -0.858, "structure_is_from": "the Materials Project"}, {"formula": "Tl5Te3", "space_group": "I4/mcm", "share_of_atoms": 0.2, "formation_energy_eV_per_atom": -0.338, "structure_is_from": "the Materials Project"}, {"formula": "K3InTe3", "space_group": "P2_1/c", "share_of_atoms": 0.044, "formation_energy_eV_per_atom": -1.053, "structure_is_by_analogy": true}], "energy_above_that_mixture_meV_per_atom": 4}, "notes_on_the_results": {"notes": ["With a gap as narrow as this crystal's, r²SCAN+rVV10 can put the wrong valley lowest, as it does in Ge.", "Through its 4 Te, Tl shares edges with 2 In. Through its 4 Te, In shares edges with 2 Tl. That count leaves out K.", "No moments survive from a start with parallel spins.", "The band gap is indirect, from a point near k = (0.21, 0.21, 0) to the zone-boundary point k = (1, 0, 0). The least direct gap lies at the zone-boundary point k = (1, 0, 0). Here k is in the reciprocal axes of the conventional cell."], "on_the_method": {"known_error": "On compounds with a large volume per atom in our tests, it missed measured formation enthalpies by 0.06 eV per atom and volumes by 1.7% on average. Its competing phases and elements may have used any of our builds. Put on one zero, their energies agreed within 0.13 meV per atom in nine of ten, but about one magnetic run in fifty ended in another state."}}, "run_times": {"relaxation_and_ground_state": ["The learned potential PET-MAD, first guess at the structure, which DFT may not use (8 atoms): 12 s on 4 vCPUs (AMD EPYC).", "r²SCAN+rVV10 single point, 3 runs (8 atoms): from 11 s (45 k-points) to 38 s (144 k-points) on 4 vCPUs (Intel Xeon), summing to 69 s.", "r²SCAN+rVV10 relaxation (8 atoms, 4×4×4 k-mesh, 6 steps): 47 s on 4 vCPUs (Intel Xeon).", "r²SCAN+rVV10 single point with band energies (8 atoms, 5×5×5 k-mesh, bands at 60 k-points): 9 s on 16 vCPUs (AMD EPYC).", "r²SCAN+rVV10 single point with band energies (8 atoms, 5×5×5 k-mesh, bands at 11 k-points): 23 s on 4 vCPUs (Intel Xeon).", "r²SCAN+rVV10+SOC single point with band energies (8 atoms, 45 k-points, bands at 9 k-points): 12 s on 16 vCPUs (Intel Xeon).", "Together these used 16 vCPU-minutes."]}}